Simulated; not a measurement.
{"formula": "SrCaB5O9Cl·H2O", "space_group": "P1", "property": "Bader charges", "method": {"name": "r²SCAN, with Bader's analysis of the density", "program": "our DFT code", "known_error": "In our tests on over 100 crystals, our DFT code's and VASP's mean charges of an element differed by 0.01 e in the median, and by about 0.3 e at most, in perchlorates, where our DFT code's match a calculation with all the electrons."}, "notes": ["Sites are numbered by element in the order of the structure's list, and are given only where an element's atoms differ by 0.05 e or more.", "A Bader charge is not an oxidation state: in a salt it's usually smaller, and in an alloy it also counts how the atoms share the space.", "Our own script averages the atoms' charges, and gives any maximum of the density on a bond between two like atoms of a non-metal or metalloid to those atoms.", "The remaining notes are on the crystal's structure and ground state.", "The gap in r²SCAN is typically 20 to 30% too narrow, by our tests."], "structure": {"cell": {"a": 6.384, "b": 6.463, "c": 6.602, "alpha": 76.87, "beta": 61.28, "gamma": 60.75}, "sites": [["Sr", "1a", -0.0085, 0.0192, -0.0017], ["Ca", "1a", 0.6705, 0.5347, 0.4598], ["H", "1a", 0.1168, 0.4171, 1.0094], ["H", "1a", 0.8805, 0.5882, -0.0495], ["B", "1a", 0.1889, 0.4231, 0.4506], ["B", "1a", 0.3235, 0.0135, 0.3416], ["B", "1a", 0.5355, 0.9667, 0.89], ["B", "1a", 0.569, 0.0933, 0.4929], ["B", "1a", 0.9751, 0.8628, 0.5511], ["O", "1a", 0.1272, 0.2626, 0.4169], ["O", "1a", 0.2232, 0.853, 0.5085], ["O", "1a", 0.3546, 0.9812, 0.1133], ["O", "1a", 0.4194, 0.3521, 0.4667], ["O", "1a", 0.4331, 0.0264, 0.7319], ["O", "1a", 0.5803, 0.9601, 0.3308], ["O", "1a", 0.8051, 0.8834, 0.8151], ["O", "1a", 0.829, 0.062, 0.4409], ["O", "1a", 0.9358, 0.4496, 0.0447], ["O", "1a", 0.9959, 0.6497, 0.4811], ["Cl", "1a", 0.4663, 0.4813, 0.9254]], "relaxed_in": "r²SCAN", "starting_structure": "a measured one from the Crystallography Open Database"}, "values": {"mean_charges_e": {"Sr": 1.71, "Ca": 1.67, "H": 0.62, "B": 2.43, "O": -1.6, "Cl": -0.8}, "charges_of_unlike_sites_e": {"O1": -1.64, "O2": -1.63, "O3": -1.64, "O4": -1.64, "O5": -1.64, "O6": -1.63, "O7": -1.62, "O8": -1.63, "O9": -1.27, "O10": -1.64}, "mean_basin_volumes_Å3": {"Sr": 17.8, "Ca": 12.2, "H": 1.8, "B": 1.3, "O": 13.8, "Cl": 30.4}}, "ground_state": {"method": "r²SCAN", "program": "our DFT code", "energy_above_hull_meV_per_atom": 0, "magnetic_order": "none"}, "run_times": {"this_property": ["Our DFT code, r²SCAN single point with Bader charges (20 atoms, 6×6×6 k-mesh): 31 s on 16 vCPUs (AMD EPYC)."]}}